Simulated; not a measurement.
{"formula": "Er2MgGe2", "space_group": "P4/mbm", "property": "orbital make-up of the electronic states", "method": {"name": "r²SCAN, with Löwdin's projections of the states", "program": "our DFT code", "known_error": "In our tests on 61 crystals, our DFT code and VASP agreed within 0.05 eV on a centre and 1 point on a share nine times in ten, but another choice of orbitals often changes a share by 10 to 60% of itself, and typically moves a centre by 0.1 eV, or by 0.3 for an early metal's d and 0.7 for a metal's p."}, "notes": ["Our DFT code projects the states on free atoms' orbitals, made orthogonal by Löwdin's method, and our own script averages over energy, so counts and shares are approximate.", "A shell's centre is the mean energy of the middle 80% of its filled states, over all its element's atoms, and its marks are the means around their 10% and 90% points. Its count includes its share of the bonds, so a formally empty shell has one too.", "Energies are from the Fermi level, and states are counted down to −17 eV. A shell may have gaps between its marks, so its centre is a mean and needn't be a level. Weight in a distant band can pull a mark far out, and the centre too.", "Densities of states are of both spins, and are converged to about 5%, except beside narrow peaks and in dips. Those at the Fermi level are averaged over about 0.1 eV, so beside a steep edge they take in its tail.", "The rest of the states lies in shells that aren't named, such as most elements' outer s, or in no orbital, as between the atoms. Most metals' empty p shells aren't projected on, so their neighbours' counts and shares take in part of that weight.", "The d shell of Er is wide enough to take in part of the neighbours' states, so its weight in the filled states and at the Fermi level can be too high.", "The remaining notes are on the crystal's structure and ground state.", "Er is calculated as trivalent, with its 4f electrons held in the core, so their moment and levels are left out. Its PAW file is pslibrary's, regenerated with an added f projector that was set by agreement with VASP."], "structure": {"cell": {"a": 7.178, "c": 4.188}, "sites": [["Er", "4g", 0.1775, 0.6775, 0], ["Mg", "2b", 0, 0, 0.5], ["Ge", "4h", 0.3763, 0.8763, 0.5]], "relaxed_in": "r²SCAN", "starting_structure": "a calculated one from the Materials Project"}, "values": {"filled_shells": {"Er 5d": {"electrons_per_atom": 2.3, "centre_eV": -2.28, "lower_mark_eV": -7.2, "upper_mark_eV": -0.5}, "Ge 4s": {"electrons_per_atom": 1.4, "centre_eV": -8.93, "lower_mark_eV": -10.5, "upper_mark_eV": -5.7}, "Ge 4p": {"electrons_per_atom": 3.3, "centre_eV": -2.79, "lower_mark_eV": -5.5, "upper_mark_eV": -1.1}}, "states_at_the_fermi_level_per_eV_per_atom": 0.25, "mean_states_per_eV_per_atom_in_ranges_from_the_fermi_level": {"−1.5 to 0 eV": 0.46, "−0.3 to 0 eV": 0.24, "0 to 0.3 eV": 0.25, "0 to 1.5 eV": 0.37}, "shares_at_the_fermi_level_percent": {"Er 5d": 68, "Ge 4p": 21, "Ge 4s": 1, "the rest": 10}, "states_at_the_fermi_level_per_eV_per_atom_of_its_element": {"Er 5d": 0.42, "Ge 4s": 0.003, "Ge 4p": 0.13}}, "ground_state": {"method": "r²SCAN", "program": "our DFT code", "energy_above_hull_meV_per_atom": 0, "magnetic_order_without_4f_moments": "none"}, "notes_on_the_results": {"notes": ["Within 1.5 eV of the Fermi level the density of states, per eV and atom and averaged over about 0.1 eV, is highest (0.78) at the upper end of that range. Within 1.5 eV of the Fermi level it is lowest (0.21) at +0.45 eV."]}, "run_times": {"this_property": ["Our DFT code, r²SCAN single point with density of states (10 atoms, 225 k-points, 1,296-point k-mesh for the density of states): 20 s on 16 vCPUs (AMD EPYC)."]}}